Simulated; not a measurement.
{"formula": "Ba2OS", "space_group": "R-3m", "property": "Bader charges", "method": {"name": "r²SCAN+rVV10, with Bader's analysis of the density", "program": "our DFT code", "known_error": "In our tests on over 100 crystals, our DFT code's and VASP's mean charges of an element differed by 0.01 e in the median, and by about 0.3 e at most, in perchlorates, where our DFT code's match a calculation with all the electrons."}, "notes": ["A Bader charge is not an oxidation state: in a salt it's usually smaller, and in an alloy it also counts how the atoms share the space.", "Our own script averages the atoms' charges, and gives any maximum of the density on a bond between two like atoms of a non-metal or metalloid to those atoms.", "The remaining notes are on the crystal's structure and ground state.", "The gap in r²SCAN+rVV10 is typically 20 to 30% too narrow, by our tests."], "values": {"mean_charges_e": {"Ba": 1.46, "O": -1.49, "S": -1.43}, "mean_basin_volumes_Å3": {"Ba": 26.1, "O": 19.2, "S": 33.3}}, "structure": {"cell": {"a": 4.184, "c": 20.736}, "sites": [["Ba", "6c", 0, 0, 0.2614], ["O", "3a", 0, 0, 0], ["S", "3b", 0, 0, 0.5]], "relaxed_in": "r²SCAN+rVV10", "starting_structure": "a calculated one from the Open Quantum Materials Database"}, "ground_state": {"method": "r²SCAN+rVV10", "program": "our DFT code", "energy_above_hull_meV_per_atom": 85, "magnetic_order": "none"}, "run_times": {"this_property": ["Our DFT code, r²SCAN+rVV10 single point with Bader charges (4 atoms, 392 k-points): 16 s on 4 vCPUs (Intel Xeon)."]}}